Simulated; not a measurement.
{"material": "amorphous Si₄₉Al₃₂P₁₉ oxide", "nominal_atomic_percent": {"Al": 10.9, "O": 65.93, "P": 6.47, "Si": 16.7}, "how_its_cells_were_made": "The learned potential PET-MAD-S 1.6 cooled 6 melts of about 102 atoms (starting temperature 4000 to 4400 K) at 89 to 98 K/ps, with its pressure corrected to DFT's, to 45% of their starting temperature, and then to 300 K in a few ps. VASP, in r²SCAN+rVV10 without spin, then relaxed each glass's atoms and volume at 0 K. Springs kept the hot anions from pairing. So fast a quench leaves more disorder than a real glass has, and the composition may really crystallise or unmix.", "cell": "Number 4 of 6. One cell's values scatter about the glass's.", "atoms_in_the_cell": {"Al": 11, "O": 68, "P": 7, "Si": 17}, "structure": {"method": "A learned potential's quench, last relaxed in r²SCAN+rVV10 by our DFT code.", "cubic_cell_side_angstrom": 11.298, "positions_angstrom": {"Al": [[9.56, 5.73, 4.0], [3.43, 0.31, 0.69], [1.95, 9.71, 9.43], [0.3, 3.52, 9.16], [7.2, 10.39, 5.45], [1.04, 6.66, 8.88], [4.35, 3.96, 3.62], [4.42, 2.0, 7.92], [5.13, 8.62, 6.98], [8.66, 8.55, 6.71], [4.12, 7.44, 9.38]], "O": [[9.44, 4.04, 3.81], [2.31, 7.87, 9.22], [6.18, 6.39, 1.58], [2.11, 9.76, 4.39], [3.05, 7.4, 3.83], [3.81, 1.23, 6.47], [6.14, 4.52, 3.41], [6.69, 8.91, 6.27], [5.72, 7.35, 8.43], [7.72, 10.79, 0.63], [10.09, 1.57, 3.98], [10.22, 6.04, 5.63], [7.98, 6.36, 3.67], [5.46, 6.96, 4.03], [10.25, 0.58, 8.25], [5.84, 10.01, 10.37], [10.64, 10.37, 4.28], [10.49, 8.21, 6.93], [9.61, 8.9, 2.45], [4.24, 9.26, 8.52], [0.95, 8.34, 2.54], [7.34, 3.32, 5.59], [0.85, 6.36, 7.19], [1.29, 0.84, 3.72], [0.79, 7.6, 5.09], [8.58, 10.42, 6.74], [2.86, 1.95, 0.48], [5.99, 0.36, 5.55], [8.95, 8.44, 4.97], [11.27, 2.8, 10.67], [0.69, 9.53, 10.65], [3.78, 5.22, 4.7], [9.64, 2.66, 1.53], [4.16, 7.3, 6.13], [4.51, 7.46, 11.06], [8.04, 11.15, 9.28], [7.97, 10.55, 3.91], [4.24, 10.02, 6.13], [4.89, 0.65, 8.86], [0.3, 0.73, 6.08], [8.7, 3.21, 10.37], [1.6, 4.87, 9.35], [3.87, 0.27, 4.19], [2.65, 10.78, 1.96], [10.95, 7.55, 9.48], [5.12, 2.59, 4.35], [7.7, 5.55, 9.41], [9.76, 0.77, 11.06], [3.81, 3.65, 2.04], [5.98, 8.97, 1.41], [5.14, 0.25, 1.01], [0.87, 2.3, 8.08], [9.53, 9.42, 10.5], [1.43, 3.97, 1.3], [8.26, 7.84, 8.24], [3.43, 3.22, 8.72], [7.91, 1.45, 7.16], [10.73, 7.67, 0.54], [10.59, 6.39, 2.81], [7.11, 7.61, 10.71], [1.41, 10.89, 8.26], [3.23, 10.61, 10.42], [3.43, 4.25, 11.01], [10.32, 4.71, 8.92], [7.66, 2.27, 3.21], [8.27, 3.77, 7.77], [3.89, 5.67, 9.01], [5.9, 2.91, 7.59]], "P": [[2.73, 3.41, 0.97], [4.46, 0.13, 5.62], [11.17, 7.06, 6.23], [3.15, 4.48, 9.51], [10.81, 8.57, 10.6], [7.3, 2.85, 7.06], [4.1, 6.72, 4.73]], "Si": [[0.48, 0.79, 7.68], [8.75, 0.23, 7.89], [9.28, 2.65, 3.1], [6.56, 6.12, 3.11], [11.2, 0.56, 4.53], [8.78, 4.38, 9.23], [9.26, 9.58, 3.89], [6.63, 3.04, 4.13], [4.62, 10.53, 9.49], [2.46, 11.06, 3.5], [9.86, 2.39, 11.26], [10.75, 7.8, 2.16], [5.91, 7.6, 0.52], [8.76, 10.88, 10.72], [6.15, 10.39, 0.64], [7.21, 7.11, 9.16], [1.68, 8.3, 3.95]]}}, "density": {"method": "The volume that VASP's r²SCAN+rVV10 gave after the learned potential's quench.", "known_error": "It was 4% from the measured density (root mean square) in 45 oxide glasses and dense films.", "g_per_cm3": 2.39}, "thermal_conductivity": {"method": "Calculated by the harmonic theory of Allen and Feldman, in r²SCAN+rVV10 without spin, by our plane-wave PAW DFT code. That relaxed the cell's atoms again at its volume, to 0.003 eV/Å, and found its force constants by perturbation theory, at 500 eV and Γ. They were interpolated to 4×4×4 wavevectors, with the long-ranged forces of the Born charges. A mode's diffusivity sums its couplings to the others by the heat flux, and we gave that sum's delta function a Gaussian's standard deviation of 1.5 meV, which is four spacings of the lower half of the modes. The modes have Bose–Einstein statistics, and the structure is frozen at every temperature. Anharmonicity, the long free paths of sound waves, any electrons' heat and a film's interfaces are left out.", "known_error": "It usually reads low, and it failed its check on films. For about 55 bulk oxide glasses at room temperature, it gave a median 0.8 of the measured value, and 0.65 to 1.1 for eight in ten. About a quarter of those were measured as diffusivities, which we multiplied by our own heat capacities. For 19 oxide and nitride films the median was 0.8 too, but that range was 0.5 to 1.6, and it predicted the changes between one laboratory's films no better than assuming none. In–Zn and In–Ga–Zn oxides read 0.45 to 0.75, and no oxide of Hf or Zr could be checked. Other temperatures are nearly unchecked, and the cold values can be much lower still, as Si₃N₄'s was at 100 K.", "at_300_k_w_per_m_k": 0.975, "along_x_y_and_z_at_300_k_w_per_m_k": [0.958, 0.928, 1.04], "by_temperature_w_per_m_k": {"100 K": 0.51, "150 K": 0.694, "200 K": 0.82, "250 K": 0.909, "300 K": 0.975, "400 K": 1.07, "500 K": 1.12, "600 K": 1.16}}, "dielectric_response": {"method": "Perturbation theory in r²SCAN+rVV10 by our DFT code, on a shifted 2×2×2 mesh, with the ions' part from the harmonic modes at Γ. One soft mode can dominate that part in a cell.", "known_error": "These weren't themselves checked against measurements. In 356 oxide cells both constants were a median 2% above those of a method in VASP, whose static constant erred by about 25% against measured oxides. That one was 1.6 to 1.8 times too high for five of nine films with much La or Zr, and only 0.4 to 0.6 of the four highest measured constants, those of Nb₂O₅, SrTa₂O₆, LaLuO₃ and a bismuth borate.", "electronic_dielectric_constant": 2.26, "static_dielectric_constant": 4.55, "mean_born_charges_e": {"Al": 2.76, "O": -1.62, "P": 3.58, "Si": 3.2}}, "run_times": ["r²SCAN+rVV10 relaxation, perturbation theory with a field and Allen–Feldman sums in our DFT code (103 atoms): 413 s on 16 vCPUs (AMD EPYC)."]}